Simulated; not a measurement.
{"series": "dissociative adsorption, as the site's atoms change (reaction: SbH₃(g) → SbH₂* + H*; crystal: Ge; face: (001)-2×1; cover of the other sites: H; site: the two atoms of one dimer)", "what_changes": "the site's atoms", "about": "These values are gathered from the members' own records, and the series may have further members that aren't given here. A pair of members is compared in the methods that have both. The methods disagree on it if two put it in opposite orders, each by more than any stated margin, and it's otherwise too close to tell if one is within that margin. Signs are counted likewise. A percentage is null where the mean size is within the margin. Agreement between methods doesn't show that they're right.", "quantities": [{"quantity": "the barrier from the lowest earlier minimum on the surface to the saddle, in eV", "methods_and_checks": ["Plane-wave PAW DFT on slabs in the DFT code, with no zero-point terms. A learned potential proposed the structures, r²SCAN+rVV10 converged them, and any other method is a single point on those. This sort of step missed our check against measurements. Against 3 measured activation energies of hydrides' and HCl's sticking on Si(001) and Ge(001), with zero-point terms added and the lowest of our mechanisms for each, r²SCAN+rVV10 was off by 0.33 eV on average (98% of their mean size), and too low in each. On the same structures the error was 0.26 eV (77%) in HSE06-D3(BJ), 0.21 eV (62%) in rev-vdW-DF2, 0.19 eV (57%) in RPBE. An apparent activation energy of sticking is only a rough measure of the saddle's energy from the gas. RPBE has no dispersion term, so can put a state that dispersion binds, as it does a large adsorbed molecule, far too high. The methods' agreement is therefore also counted without it. A value “on a cluster” is a hybrid's on the slab, corrected to the named method on a cluster that is cut from it, and so isn't independent of that hybrid's."], "members": [{"member": "at the two atoms of one dimer (bare Ge and bare Ge)", "r²SCAN+rVV10": 0.44, "HSE06-D3(BJ)": 0.59, "rev-vdW-DF2": 0.45, "RPBE": 0.42, "ωB97M-V on a cluster": 0.76}, {"member": "at the two atoms of one dimer (bare Ge and bare Sn)", "note": "Its own record lists a doubt.", "r²SCAN+rVV10": 0.47, "HSE06-D3(BJ)": 0.59, "rev-vdW-DF2": 0.42, "RPBE": 0.4, "ωB97M-V on a cluster": 0.66}], "agreement": {"margin": 0.03, "all methods but RPBE and ωB97M-V on a cluster": {"on_each_member's_sign": {"agree": 2, "disagree": 0}, "on_each_pair's_order": {"agree": 0, "disagree": 0, "too_close_to_tell": 1}}, "all methods": {"on_each_member's_sign": {"agree": 2, "disagree": 0}, "on_each_pair's_order": {"agree": 0, "disagree": 0, "too_close_to_tell": 1}}, "HSE06-D3(BJ) against r²SCAN+rVV10": {"on_each_member's_sign": {"agree": 2, "disagree": 0}, "on_each_pair's_order": {"agree": 0, "disagree": 0, "too_close_to_tell": 1}, "mean_difference": 0.135, "mean_absolute_difference_as_percent_of_the_mean_size": 29.7, "mean_absolute_difference_in_changes_between_members_as_percent_of_their_mean_size": null}, "rev-vdW-DF2 against r²SCAN+rVV10": {"on_each_member's_sign": {"agree": 2, "disagree": 0}, "on_each_pair's_order": {"agree": 0, "disagree": 0, "too_close_to_tell": 1}, "mean_difference": -0.02, "mean_absolute_difference_as_percent_of_the_mean_size": 6.6, "mean_absolute_difference_in_changes_between_members_as_percent_of_their_mean_size": null}, "RPBE against r²SCAN+rVV10": {"on_each_member's_sign": {"agree": 2, "disagree": 0}, "on_each_pair's_order": {"agree": 0, "disagree": 0, "too_close_to_tell": 1}, "mean_difference": -0.045, "mean_absolute_difference_as_percent_of_the_mean_size": 9.9, "mean_absolute_difference_in_changes_between_members_as_percent_of_their_mean_size": null}, "ωB97M-V on a cluster against r²SCAN+rVV10": {"on_each_member's_sign": {"agree": 2, "disagree": 0}, "on_each_pair's_order": {"agree": 0, "disagree": 0, "too_close_to_tell": 1}, "mean_difference": 0.255, "mean_absolute_difference_as_percent_of_the_mean_size": 56.0, "mean_absolute_difference_in_changes_between_members_as_percent_of_their_mean_size": null}}}, {"quantity": "the largest rise on the whole way from the reactants to the products, any desorption included, in eV", "methods_and_checks": ["Plane-wave PAW DFT on slabs in the DFT code, with no zero-point terms. A learned potential proposed the structures, r²SCAN+rVV10 converged them, and any other method is a single point on those. This sort of step missed our check against measurements. Against 3 measured activation energies of hydrides' and HCl's sticking on Si(001) and Ge(001), with zero-point terms added and the lowest of our mechanisms for each, r²SCAN+rVV10 was off by 0.33 eV on average (98% of their mean size), and too low in each. On the same structures the error was 0.26 eV (77%) in HSE06-D3(BJ), 0.21 eV (62%) in rev-vdW-DF2, 0.19 eV (57%) in RPBE. An apparent activation energy of sticking is only a rough measure of the saddle's energy from the gas. RPBE has no dispersion term, so can put a state that dispersion binds, as it does a large adsorbed molecule, far too high. The methods' agreement is therefore also counted without it. A value “on a cluster” is a hybrid's on the slab, corrected to the named method on a cluster that is cut from it, and so isn't independent of that hybrid's."], "members": [{"member": "at the two atoms of one dimer (bare Ge and bare Ge)", "r²SCAN+rVV10": 0.44, "HSE06-D3(BJ)": 0.59, "rev-vdW-DF2": 0.45, "RPBE": 0.42, "ωB97M-V on a cluster": 0.76}, {"member": "at the two atoms of one dimer (bare Ge and bare Sn)", "note": "Its own record lists a doubt.", "r²SCAN+rVV10": 0.47, "HSE06-D3(BJ)": 0.59, "rev-vdW-DF2": 0.42, "RPBE": 0.4, "ωB97M-V on a cluster": 0.66}], "agreement": {"margin": 0.03, "all methods but RPBE and ωB97M-V on a cluster": {"on_each_member's_sign": {"agree": 2, "disagree": 0}, "on_each_pair's_order": {"agree": 0, "disagree": 0, "too_close_to_tell": 1}}, "all methods": {"on_each_member's_sign": {"agree": 2, "disagree": 0}, "on_each_pair's_order": {"agree": 0, "disagree": 0, "too_close_to_tell": 1}}, "HSE06-D3(BJ) against r²SCAN+rVV10": {"on_each_member's_sign": {"agree": 2, "disagree": 0}, "on_each_pair's_order": {"agree": 0, "disagree": 0, "too_close_to_tell": 1}, "mean_difference": 0.135, "mean_absolute_difference_as_percent_of_the_mean_size": 29.7, "mean_absolute_difference_in_changes_between_members_as_percent_of_their_mean_size": null}, "rev-vdW-DF2 against r²SCAN+rVV10": {"on_each_member's_sign": {"agree": 2, "disagree": 0}, "on_each_pair's_order": {"agree": 0, "disagree": 0, "too_close_to_tell": 1}, "mean_difference": -0.02, "mean_absolute_difference_as_percent_of_the_mean_size": 6.6, "mean_absolute_difference_in_changes_between_members_as_percent_of_their_mean_size": null}, "RPBE against r²SCAN+rVV10": {"on_each_member's_sign": {"agree": 2, "disagree": 0}, "on_each_pair's_order": {"agree": 0, "disagree": 0, "too_close_to_tell": 1}, "mean_difference": -0.045, "mean_absolute_difference_as_percent_of_the_mean_size": 9.9, "mean_absolute_difference_in_changes_between_members_as_percent_of_their_mean_size": null}, "ωB97M-V on a cluster against r²SCAN+rVV10": {"on_each_member's_sign": {"agree": 2, "disagree": 0}, "on_each_pair's_order": {"agree": 0, "disagree": 0, "too_close_to_tell": 1}, "mean_difference": 0.255, "mean_absolute_difference_as_percent_of_the_mean_size": 56.0, "mean_absolute_difference_in_changes_between_members_as_percent_of_their_mean_size": null}}}, {"quantity": "the saddle's energy from the gas, in eV", "methods_and_checks": ["Plane-wave PAW DFT on slabs in the DFT code, with no zero-point terms. A learned potential proposed the structures, r²SCAN+rVV10 converged them, and any other method is a single point on those. This sort of step missed our check against measurements. Against 3 measured activation energies of hydrides' and HCl's sticking on Si(001) and Ge(001), with zero-point terms added and the lowest of our mechanisms for each, r²SCAN+rVV10 was off by 0.33 eV on average (98% of their mean size), and too low in each. On the same structures the error was 0.26 eV (77%) in HSE06-D3(BJ), 0.21 eV (62%) in rev-vdW-DF2, 0.19 eV (57%) in RPBE. An apparent activation energy of sticking is only a rough measure of the saddle's energy from the gas. RPBE has no dispersion term, so can put a state that dispersion binds, as it does a large adsorbed molecule, far too high. The methods' agreement is therefore also counted without it. A value “on a cluster” is a hybrid's on the slab, corrected to the named method on a cluster that is cut from it, and so isn't independent of that hybrid's."], "members": [{"member": "at the two atoms of one dimer (bare Ge and bare Ge)", "r²SCAN+rVV10": -0.3, "HSE06-D3(BJ)": -0.35, "rev-vdW-DF2": -0.17, "RPBE": 0.22, "ωB97M-V on a cluster": -0.11}, {"member": "at the two atoms of one dimer (bare Ge and bare Sn)", "note": "Its own record lists a doubt.", "r²SCAN+rVV10": -0.33, "HSE06-D3(BJ)": -0.41, "rev-vdW-DF2": -0.22, "RPBE": 0.2, "ωB97M-V on a cluster": -0.25}], "agreement": {"margin": 0.03, "all methods but RPBE and ωB97M-V on a cluster": {"on_each_member's_sign": {"agree": 2, "disagree": 0}, "on_each_pair's_order": {"agree": 0, "disagree": 0, "too_close_to_tell": 1}}, "all methods": {"on_each_member's_sign": {"agree": 0, "disagree": 2}, "on_each_pair's_order": {"agree": 0, "disagree": 0, "too_close_to_tell": 1}}, "HSE06-D3(BJ) against r²SCAN+rVV10": {"on_each_member's_sign": {"agree": 2, "disagree": 0}, "on_each_pair's_order": {"agree": 0, "disagree": 0, "too_close_to_tell": 1}, "mean_difference": -0.065, "mean_absolute_difference_as_percent_of_the_mean_size": 20.6, "mean_absolute_difference_in_changes_between_members_as_percent_of_their_mean_size": 100.0}, "rev-vdW-DF2 against r²SCAN+rVV10": {"on_each_member's_sign": {"agree": 2, "disagree": 0}, "on_each_pair's_order": {"agree": 0, "disagree": 0, "too_close_to_tell": 1}, "mean_difference": 0.12, "mean_absolute_difference_as_percent_of_the_mean_size": 38.1, "mean_absolute_difference_in_changes_between_members_as_percent_of_their_mean_size": 66.7}, "RPBE against r²SCAN+rVV10": {"on_each_member's_sign": {"agree": 0, "disagree": 2}, "on_each_pair's_order": {"agree": 0, "disagree": 0, "too_close_to_tell": 1}, "mean_difference": 0.525, "mean_absolute_difference_as_percent_of_the_mean_size": 166.7, "mean_absolute_difference_in_changes_between_members_as_percent_of_their_mean_size": 33.3}, "ωB97M-V on a cluster against r²SCAN+rVV10": {"on_each_member's_sign": {"agree": 2, "disagree": 0}, "on_each_pair's_order": {"agree": 0, "disagree": 0, "too_close_to_tell": 1}, "mean_difference": 0.135, "mean_absolute_difference_as_percent_of_the_mean_size": 42.9, "mean_absolute_difference_in_changes_between_members_as_percent_of_their_mean_size": 366.7}}}, {"quantity": "the adsorption energy, in eV", "methods_and_checks": ["Plane-wave PAW DFT on slabs in the DFT code, with no zero-point terms. A learned potential proposed the structures, r²SCAN+rVV10 converged them, and any other method is a single point on those. This sort of step missed our check against measurements. Against 3 measured activation energies of hydrides' and HCl's sticking on Si(001) and Ge(001), with zero-point terms added and the lowest of our mechanisms for each, r²SCAN+rVV10 was off by 0.33 eV on average (98% of their mean size), and too low in each. On the same structures the error was 0.26 eV (77%) in HSE06-D3(BJ), 0.21 eV (62%) in rev-vdW-DF2, 0.19 eV (57%) in RPBE. An apparent activation energy of sticking is only a rough measure of the saddle's energy from the gas. RPBE has no dispersion term, so can put a state that dispersion binds, as it does a large adsorbed molecule, far too high. The methods' agreement is therefore also counted without it. A value “on a cluster” is a hybrid's on the slab, corrected to the named method on a cluster that is cut from it, and so isn't independent of that hybrid's."], "members": [{"member": "at the two atoms of one dimer (bare Ge and bare Ge)", "r²SCAN+rVV10": -0.74, "HSE06-D3(BJ)": -0.95, "rev-vdW-DF2": -0.62, "RPBE": -0.2, "ωB97M-V on a cluster": -0.86}, {"member": "at the two atoms of one dimer (bare Ge and bare Sn)", "note": "Its own record lists a doubt.", "r²SCAN+rVV10": -0.79, "HSE06-D3(BJ)": -1.0, "rev-vdW-DF2": -0.64, "RPBE": -0.2, "ωB97M-V on a cluster": -0.91}], "agreement": {"margin": 0.03, "all methods but RPBE and ωB97M-V on a cluster": {"on_each_member's_sign": {"agree": 2, "disagree": 0}, "on_each_pair's_order": {"agree": 0, "disagree": 0, "too_close_to_tell": 1}}, "all methods": {"on_each_member's_sign": {"agree": 2, "disagree": 0}, "on_each_pair's_order": {"agree": 0, "disagree": 0, "too_close_to_tell": 1}}, "HSE06-D3(BJ) against r²SCAN+rVV10": {"on_each_member's_sign": {"agree": 2, "disagree": 0}, "on_each_pair's_order": {"agree": 1, "disagree": 0}, "mean_difference": -0.21, "mean_absolute_difference_as_percent_of_the_mean_size": 27.5, "mean_absolute_difference_in_changes_between_members_as_percent_of_their_mean_size": 0.0}, "rev-vdW-DF2 against r²SCAN+rVV10": {"on_each_member's_sign": {"agree": 2, "disagree": 0}, "on_each_pair's_order": {"agree": 0, "disagree": 0, "too_close_to_tell": 1}, "mean_difference": 0.135, "mean_absolute_difference_as_percent_of_the_mean_size": 17.6, "mean_absolute_difference_in_changes_between_members_as_percent_of_their_mean_size": 60.0}, "RPBE against r²SCAN+rVV10": {"on_each_member's_sign": {"agree": 2, "disagree": 0}, "on_each_pair's_order": {"agree": 0, "disagree": 0, "too_close_to_tell": 1}, "mean_difference": 0.565, "mean_absolute_difference_as_percent_of_the_mean_size": 73.9, "mean_absolute_difference_in_changes_between_members_as_percent_of_their_mean_size": 100.0}, "ωB97M-V on a cluster against r²SCAN+rVV10": {"on_each_member's_sign": {"agree": 2, "disagree": 0}, "on_each_pair's_order": {"agree": 1, "disagree": 0}, "mean_difference": -0.12, "mean_absolute_difference_as_percent_of_the_mean_size": 15.7, "mean_absolute_difference_in_changes_between_members_as_percent_of_their_mean_size": 0.0}}}, {"quantity": "the reaction energy, in eV", "methods_and_checks": ["Plane-wave PAW DFT on slabs in the DFT code, with no zero-point terms. A learned potential proposed the structures, r²SCAN+rVV10 converged them, and any other method is a single point on those. This sort of step missed our check against measurements. Against 3 measured activation energies of hydrides' and HCl's sticking on Si(001) and Ge(001), with zero-point terms added and the lowest of our mechanisms for each, r²SCAN+rVV10 was off by 0.33 eV on average (98% of their mean size), and too low in each. On the same structures the error was 0.26 eV (77%) in HSE06-D3(BJ), 0.21 eV (62%) in rev-vdW-DF2, 0.19 eV (57%) in RPBE. An apparent activation energy of sticking is only a rough measure of the saddle's energy from the gas. RPBE has no dispersion term, so can put a state that dispersion binds, as it does a large adsorbed molecule, far too high. The methods' agreement is therefore also counted without it. A value “on a cluster” is a hybrid's on the slab, corrected to the named method on a cluster that is cut from it, and so isn't independent of that hybrid's."], "members": [{"member": "at the two atoms of one dimer (bare Ge and bare Ge)", "r²SCAN+rVV10": -2.12, "HSE06-D3(BJ)": -2.26, "rev-vdW-DF2": -1.73, "RPBE": -1.34, "ωB97M-V on a cluster": -2.23}, {"member": "at the two atoms of one dimer (bare Ge and bare Sn)", "note": "Its own record lists a doubt.", "r²SCAN+rVV10": -1.93, "HSE06-D3(BJ)": -2.05, "rev-vdW-DF2": -1.52, "RPBE": -1.18}], "agreement": {"margin": 0.03, "all methods but RPBE and ωB97M-V on a cluster": {"on_each_member's_sign": {"agree": 2, "disagree": 0}, "on_each_pair's_order": {"agree": 1, "disagree": 0}}, "all methods": {"on_each_member's_sign": {"agree": 2, "disagree": 0}, "on_each_pair's_order": {"agree": 1, "disagree": 0}}, "HSE06-D3(BJ) against r²SCAN+rVV10": {"on_each_member's_sign": {"agree": 2, "disagree": 0}, "on_each_pair's_order": {"agree": 1, "disagree": 0}, "mean_difference": -0.13, "mean_absolute_difference_as_percent_of_the_mean_size": 6.4, "mean_absolute_difference_in_changes_between_members_as_percent_of_their_mean_size": 10.5}, "rev-vdW-DF2 against r²SCAN+rVV10": {"on_each_member's_sign": {"agree": 2, "disagree": 0}, "on_each_pair's_order": {"agree": 1, "disagree": 0}, "mean_difference": 0.4, "mean_absolute_difference_as_percent_of_the_mean_size": 19.8, "mean_absolute_difference_in_changes_between_members_as_percent_of_their_mean_size": 10.5}, "RPBE against r²SCAN+rVV10": {"on_each_member's_sign": {"agree": 2, "disagree": 0}, "on_each_pair's_order": {"agree": 1, "disagree": 0}, "mean_difference": 0.765, "mean_absolute_difference_as_percent_of_the_mean_size": 37.8, "mean_absolute_difference_in_changes_between_members_as_percent_of_their_mean_size": 15.8}}}]}